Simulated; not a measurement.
{"formula": "CuSCN", "space_group": "Pbca", "property": "the gap and the moments in a hybrid functional", "method": {"name": "a hybrid functional, starting from the crystal as relaxed in r²SCAN", "program": "dft", "settings": {"hybrid": "r2SCAN0"}, "run_in": "r²SCAN0", "as_run": ["The DFT code calculated the crystal as relaxed in r²SCAN, with no atom moved, in r²SCAN0, which has 25% exact exchange at every range, with the rest of exchange and correlation from r²SCAN."], "in_general": "Bands and any moments are made self-consistent in the hybrid from the ground state's magnetic order, with atoms held and without spin–orbit coupling. The less a crystal screens, the more exact exchange it needs. In our tests against 125 nonmagnetic solids' measured gaps, HSE06 was mostly nearer where PBE0 gave under 5 eV, which averaged 0.5 too wide. PBE0 was nearer above. Beyond 6.5 eV both fell short. The DFT code gives the levels and the moments, and our own scripts find the band edges among them."}, "notes": ["The DFT code calculated the crystal as relaxed in r²SCAN, with no atom moved, in r²SCAN0, which has 25% exact exchange at every range, with the rest of exchange and correlation from r²SCAN."], "structure": {"cell": {"a": 6.581, "b": 10.969, "c": 7.146}, "sites": [["Cu", "8c", 0.1411, 0.1858, 0.1534], ["C", "8c", 0.1379, 0.5755, 0.7956], ["N", "8c", 0.1186, 0.0221, 0.2336], ["S", "8c", 0.1698, 0.7149, 0.8814]], "relaxed_in": "r²SCAN", "starting_structure": "a calculated one from the Materials Project"}, "values": {"band_gap_by_r²SCAN0_in_eV": 4.56}, "notes_on_the_results": {"notes": ["Band gap (r²SCAN0): 4.56 eV, indirect, from Γ to a point near k = (0, 0.5, 0.41). The least direct gap is 4.65 eV, at Γ. r²SCAN's own gap is 2.59 eV, and its least direct gap is 2.69 eV. Here k is in the reciprocal axes of the conventional cell."]}, "run_times": {"this_calculation": ["r²SCAN0 single point with band energies (32 atoms, 24 k-points, bands at 5 k-points): 38 s on 32 vCPUs (AMD EPYC)."]}}